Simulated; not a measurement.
{"formula": "MgTiO3", "space_group": "R-3", "property": "the optical frequencies, with the atoms that move in each", "method": {"name": "lattice dynamics at Γ, starting from the crystal as relaxed in revPBE+D3", "program": "our DFT code", "run_in": "revPBE+D3", "as_run": ["Our DFT code calculated the vibrations at Γ by perturbation theory in revPBE+D3, for the relaxed crystal."], "in_general": "The harmonic frequencies at the zone centre of the primitive cell are calculated in the ground state's own method and magnetic order, for a metal or an insulator. They leave out the longitudinal shift, anharmonicity and the rest of the zone, so they can't show that a crystal is stable. Against 15 or more crystals' measurements, r²SCAN's and HSE06's highest frequency was typically 2 or 3% off, more if soft. Our DFT code gives the force constants, or VASP the forces on displaced atoms, from which our own scripts take them. The scripts impose the crystal's symmetry and the acoustic sum rule, and find the modes."}, "notes": ["Our DFT code calculated the vibrations at Γ by perturbation theory in revPBE+D3, for the relaxed crystal."], "values": {"lowest_optical_vibration_at_Γ_in_cm⁻¹": 223, "highest_vibration_at_Γ_without_the_longitudinal_shift_in_cm⁻¹": 711}, "structure": {"cell": {"a": 5.06, "c": 13.854}, "sites": [["Mg", "6c", 0, 0, 0.1449], ["Ti", "6c", 0, 0, 0.3565], ["O", "18f", 0.0175, 0.3707, 0.9197]], "relaxed_in": "revPBE+D3", "starting_structure": "a measured one from the Crystallography Open Database"}, "notes_on_the_results": {"notes": ["Optical vibrations at Γ in cm⁻¹, each with the element that has the largest share of its kinetic energy: 223 (77% Ti), 262 (×2, 47% O), 278 (×2, 86% O), 298 (71% Mg), 301 (60% O), 316 (×2, 53% Ti), 326 (×2, 55% Mg), 348 (×2, 62% Mg), 396 (94% O), 410 (40% Mg), 442 (×2, 91% O), 484 (×2, 61% O), 488 (97% O), 498 (68% O), 552 (×2, 85% O), 647 (×2, 84% O), 703 (93% O), 711 (98% O). In a polar crystal these are the transverse frequencies.", "Each element's frequency in cm⁻¹, if one of its atoms moved in every primitive cell, all in step, with the other atoms held, as a root mean square over sites and directions: Mg 325, Ti 349 and O 467. The root mean square of all the frequencies at Γ, with the three acoustic ones as zero, is 420 cm⁻¹."]}, "run_times": {"this_calculation": ["Our DFT code, revPBE+D3 DFPT Γ-point phonons with their ground state (10 atoms, 98 k-points): 39 s on 16 vCPUs (Intel Xeon)."]}}